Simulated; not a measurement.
{"formula": "Ag(O2)2F", "space_group": "C2/m", "property": "electronic permittivity and Born charges", "method": {"name": "HSE06 perturbation theory, with the ions held, on the structure from r²SCAN+rVV10, in its magnetic order and averaged over that order's domains", "program": "dft", "known_error": "In our tests of HSE06 on 15 magnetic insulators, beside four in which it gave no value or didn't finish, the electronic permittivity was typically 6% from the measured one, and no crystal's mean error was much over 10%, except in two compounds of Eu, whose values were 20 and 51% too high, but no tested crystal was made of layers or chains."}, "notes": ["The indices and the reflectance, at normal incidence, hold well below the gap and above the vibrations, and the polarisability is by Clausius and Mossotti's relation. A single permittivity is a mean over directions, and the single index and the reflectance follow from the mean electronic permittivity. The principal indices are listed lowest first, and the birefringence is their spread.", "Tensors have x along a and y in the plane of a and b, and a Born tensor is that of the atom at its site's listed position, with a row for each direction of the field.", "The structure's stability wasn't tested in HSE06.", "The remaining notes are on the crystal's structure and ground state.", "Where the moments lie on non-metals, the gap in r²SCAN+rVV10 can be far narrower than a hybrid functional's.", "r²SCAN+rVV10 can choose the wrong magnetic order, or give one to a crystal that really has none."], "caution": "Some of these results are doubtful; see the notes after them.", "structure": {"cell": {"a": 4.911, "b": 8.453, "c": 4.125, "beta": 104.34}, "sites": [["Ag", "2a", 0, 0, 0], ["O", "8j", 0.027, 0.3312, 0.6513], ["F", "2c", 0, 0, 0.5]], "relaxed_in": "r²SCAN+rVV10", "starting_structure": "a calculated one from the Alexandria database"}, "values": {"electronic_permittivity": 2.89, "refractive_index": 1.7, "principal_refractive_indices": [1.619, 1.631, 1.837], "birefringence": 0.219, "reflectance_below_the_gap": 0.067, "electronic_polarisability_Å3_per_formula_unit": 7.64, "electronic_permittivity_tensor": [[2.73, 0, 0.27], [0, 2.66, 0], [0.27, 0, 3.27]], "born_charges_e": [{"site": "Ag", "mean": 1.01, "tensor": [[0.74, 0, -0.25], [0, 0.67, 0], [-0.2, 0, 1.61]]}, {"site": "O", "mean": -0.01, "tensor": [[0.01, -0.03, -0.02], [-0.03, 0.01, 0.09], [0, -0.02, -0.04]]}, {"site": "F", "mean": -0.99, "tensor": [[-0.8, 0, 0.31], [0, -0.73, 0], [0.19, 0, -1.43]]}]}, "ground_state": {"method": "r²SCAN+rVV10", "program": "dft", "energy_above_hull_meV_per_atom": 67, "magnetic_order": "antiferromagnetic"}, "notes_on_the_results": {"notes": ["Where the gap without exact exchange is narrow or closed, as it is here, HSE06's electronic permittivity can be far off.", "The remaining notes are on the crystal's structure and ground state.", "The crystal's relaxation began in space group P-1 with 6 atoms in the primitive cell, and ended within 0.03 Å of the higher symmetry of space group C2/m."]}, "run_times": {"this_property": ["HSE06 single point (6 atoms, 120 k-points, spin-polarised): 24 s on 16 vCPUs (Intel Xeon).", "HSE06 DFPT permittivity and Born charges with their ground state (6 atoms, 120 k-points, further k-points of its own for the field's response, spin-polarised): 3.4 min on 16 vCPUs (Intel Xeon).", "Together these used 61 vCPU-minutes."]}}